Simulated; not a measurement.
{"series": "Ni(cyclo[CCHCHCHCH])(CH2CHCH2)*, on the clean faces of conductors", "what_changes": "the face", "about": "These values are gathered from the members' own records, and the series may have further members that aren't given here. A pair of members is compared in the methods that have both. The methods disagree on it if two put it in opposite orders, each by more than any stated margin, and it's otherwise too close to tell if one is within that margin. Signs are counted likewise. A percentage is null where the mean size is within the margin. Agreement between methods doesn't show that they're right.", "quantities": [{"quantity": "the energy of Ni(solid) + 8 CH4(g) → Ni(cyclo[CCHCHCHCH])(CH2CHCH2)* + 11.5 H2(g), in eV", "methods_and_checks": ["Plane-wave PAW DFT. rev-vdW-DF2 made the structures and vibrations, from starts that learned potentials proposed, and r²SCAN+rVV10, optB88-vdW and RPBE are single points on those structures. optB88-vdW is close kin to rev-vdW-DF2, so their agreement shows little, and RPBE has no dispersion, so it binds large fragments too weakly. A star marks what is adsorbed. Each fragment is alone in its cell on a clean face, where a film that grows is crowded and rough. Energies are electronic, with no zero-point energy unless they say so. Against 9 binding energies of H, O and small molecules on Ru, Rh and Ir, derived from measurements, the mean absolute error was 0.33 eV (29% of the mean size) in rev-vdW-DF2, 0.49 (43%) in r²SCAN+rVV10, 0.33 (29%) in optB88-vdW and 0.29 (25%) in RPBE. In rev-vdW-DF2, all of them were too strong. RPBE's error is mostly that of NH₃ and two alkanes, which it binds too weakly or not at all. In rev-vdW-DF2, 7 differences between them of over 0.2 eV (0.61 on average) were 25% off, and 100% had the right sign. So rev-vdW-DF2 missed our pass mark (0.2 eV and 25%, with differences under 50% off and 85% right in sign). Trends between faces are barely tested. No measured case had a halogen, a precursor or a large ligand, or was on Mo or a compound. In all 26 whole reactions that were checked against tabulated enthalpies (of metal halides, carbonyls and RuO₄), all four methods put the way from the gaseous precursor to the film too far uphill, by a mean 1.6 to 1.9 eV a molecule (47% to 57% of the mean size). Their spread doesn't show this error, and how it's shared among the steps is unknown."], "members": [{"member": "Ni(111)", "note": "It has a ring that lies on the slab, and holds its Ni by only one carbon, so it's well on the way to splitting.", "rev-vdW-DF2": 7.54, "r²SCAN+rVV10": 8.48, "optB88-vdW": 7.56, "RPBE": 10.38}, {"member": "NiAl(100)", "note": "It has a ring that lies on the slab, and holds its Ni by only one carbon, so it's well on the way to splitting.", "rev-vdW-DF2": 6.1, "r²SCAN+rVV10": 6.92, "optB88-vdW": 6.11, "RPBE": 8.54}, {"member": "NiAl(110)", "note": "It has a ring that lies on the slab, and holds its Ni by only one carbon, so it's well on the way to splitting.", "rev-vdW-DF2": 8.69, "r²SCAN+rVV10": 9.64, "optB88-vdW": 8.71, "RPBE": 11.13}, {"member": "NiSi(010)", "note": "It has a ring that lies on the slab, and holds its Ni by only one carbon, so it's well on the way to splitting.", "rev-vdW-DF2": 6.94, "r²SCAN+rVV10": 7.59, "optB88-vdW": 6.98, "RPBE": 9.64}, {"member": "NiSi(111)", "rev-vdW-DF2": 7.15, "r²SCAN+rVV10": 8.03, "optB88-vdW": 7.02, "RPBE": 9.3}, {"member": "NiSi₂(111)", "rev-vdW-DF2": 7.74, "r²SCAN+rVV10": 8.49, "optB88-vdW": 7.65, "RPBE": 10.13}, {"member": "Ni₂Al₃(10-11)", "note": "It has a ring that lies on the slab, and holds its Ni by only one carbon, so it's well on the way to splitting.", "rev-vdW-DF2": 6.51, "r²SCAN+rVV10": 7.5, "optB88-vdW": 6.39, "RPBE": 8.68}, {"member": "δ-Ni₂Si(100)", "note": "It has a ring that lies on the slab, and holds its Ni by only one carbon, so it's well on the way to splitting.", "rev-vdW-DF2": 7.0, "r²SCAN+rVV10": 7.84, "optB88-vdW": 7.13, "RPBE": 9.64}], "agreement": {"margin": 0.05, "all methods but RPBE": {"on_each_member's_sign": {"agree": 8, "disagree": 0}, "on_each_pair's_order": {"agree": 25, "disagree": 1, "too_close_to_tell": 2}}, "all methods": {"on_each_member's_sign": {"agree": 8, "disagree": 0}, "on_each_pair's_order": {"agree": 24, "disagree": 3, "too_close_to_tell": 1}}, "r²SCAN+rVV10 against rev-vdW-DF2": {"on_each_member's_sign": {"agree": 8, "disagree": 0}, "on_each_pair's_order": {"agree": 27, "disagree": 0, "too_close_to_tell": 1}, "mean_difference": 0.853, "mean_absolute_difference_as_percent_of_the_mean_size": 11.8, "mean_absolute_difference_in_changes_between_members_as_percent_of_their_mean_size": 14.4}, "optB88-vdW against rev-vdW-DF2": {"on_each_member's_sign": {"agree": 8, "disagree": 0}, "on_each_pair's_order": {"agree": 26, "disagree": 1, "too_close_to_tell": 1}, "mean_difference": -0.015, "mean_absolute_difference_as_percent_of_the_mean_size": 1.0, "mean_absolute_difference_in_changes_between_members_as_percent_of_their_mean_size": 11.3}, "RPBE against rev-vdW-DF2": {"on_each_member's_sign": {"agree": 8, "disagree": 0}, "on_each_pair's_order": {"agree": 24, "disagree": 3, "too_close_to_tell": 1}, "mean_difference": 2.47, "mean_absolute_difference_as_percent_of_the_mean_size": 34.3, "mean_absolute_difference_in_changes_between_members_as_percent_of_their_mean_size": 31.4}}}]}